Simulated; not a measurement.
{"formula": "Sc2S2BrCl", "space_group": "Pmm2", "property": "refractive index and optical absorption", "method": {"name": "r²SCAN+rVV10 by independent particles, moved to HSE06's gap, without excitons, local fields, phonons or spin–orbit coupling", "program": "dft", "known_error": "In our tests on 54 crystals with direct gaps over 1.2 eV, it missed the refractive index measured below the gap by 3% on average, while Abbe numbers were about a quarter too high, and absorption near the edge was often only half the measured."}, "notes": ["Local fields would lower the index and the absorption most for light polarised perpendicular to its layers. In our tests on four layered semiconductors, that index less the one within the layers was 0.2 to 0.6 too high, so a large birefringence may be half the real one, and a small one many times too small or of the wrong sign.", "The onsets share the error of HSE06's gap. In our tests on 150 semiconductors to which it gave 1 to 4 eV, HSE06 missed the measured gap by 0.3 eV on average, and was up to about 1 eV too narrow in ionic ones.", "The remaining notes are on the crystal's structure and ground state.", "The gap in r²SCAN+rVV10 is typically 20 to 30% too narrow, by our tests."], "values": {"refractive_index_at_long_wavelengths": 2.26, "electronic_permittivity": 5.12, "refractive_index_at_589_nm": 2.4, "refractive_index_at_589_nm_by_polarisation": {"along a": 2.41, "along b": 2.52, "along c": 2.25}, "birefringence_at_long_wavelengths": 0.188, "birefringence_at_589_nm": 0.265, "abbe_number": 12, "onset_of_direct_absorption_at_1_per_μm_eV": 3.4, "onset_above_band_gap_eV": 0.34, "onset_of_direct_absorption_at_10_per_μm_eV": 3.71, "direct_absorption_at_589_nm_per_μm": 0, "efficiency_of_an_ideal_solar_cell_0.5_μm_thick_by_direct_absorption_percent": 1.6}, "structure": {"cell": {"a": 3.715, "b": 5.094, "c": 7.649}, "sites": [["Sc", "1a", 0, 0, 0], ["Sc", "1d", 0.5, 0.5, 0.2693], ["S", "1b", 0, 0.5, 0.0371], ["S", "1c", 0.5, 0, 0.2338], ["Br", "1b", 0, 0.5, 0.5151], ["Cl", "1c", 0.5, 0, 0.78]], "relaxed_in": "r²SCAN+rVV10", "starting_structure": "a calculated one, made by putting other elements into a structure from the Materials Project or the Crystallography Open Database and relaxing it with the learned potential PET-OMat"}, "ground_state": {"method": "r²SCAN+rVV10", "program": "dft", "energy_above_hull_meV_per_atom": 1, "magnetic_order": "none"}, "notes_on_the_results": {"notes": ["Every transition is moved up by 0.74 eV, which makes the least direct gap 3.10 eV, as in HSE06. The band gap in HSE06 is 3.06 eV, and without phonons nothing is absorbed between the two.", "The transition across r²SCAN+rVV10's least direct gap, at Γ, is weak: its Kane energy 2|p|²/m is 0.01 eV, as a mean over polarisations (0.04 along a, 0.00 along b and 0.00 along c). The first transition at that point whose mean Kane energy is 1 eV or more lies 0.30 eV higher.", "Direct absorption that is under 1 per μm, but can still matter in a thick piece, begins at the least direct gap of 3.10 eV.", "Some polarisation reaches 1 per μm at 3.39 eV, and at 3.78 eV all of them do, a spread of 0.39 eV. By axis, it is first reached at 3.52 eV along a, 3.39 eV along b and 3.78 eV along c.", "Up to 10 eV, the mean ε₂, smoothed by 0.1 eV, has peaks of 9.0 at 4.2 eV, 5.5 at 6.1 eV and 6.2 at 7.1 eV.", "Sunlight (AM1.5G) offers 1.5 mA/cm² above the band gap of 3.06 eV, of which a film 500 nm thick on a mirror, with no reflection at its front, absorbs 0.6. With only the radiative loss of a perfect absorber with that gap, a film's efficiency would be 1.6%."]}, "run_times": {"this_property": ["HSE06 single point with band energies (6 atoms, 90 k-points, bands at 5 k-points): 11 s on 16 vCPUs (AMD EPYC).", "r²SCAN+rVV10 single point with independent-particle optics (6 atoms, 108 k-points, 62 bands, k·p interpolation between the k-points): 19 s on 4 vCPUs (AMD EPYC).", "r²SCAN+rVV10 single point with independent-particle optics (6 atoms, 108 k-points, 1 k-point for the optics, 21 empty bands): 10 s on 4 vCPUs (AMD EPYC).", "Together these used 4.9 vCPU-minutes."]}}